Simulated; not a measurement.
{"material": "HfO2 with Er on 6.25% of the cation sites and compensating vacancies on 1.56% of the O sites, as a (111) film at 0% biaxial strain", "series": ["HfO2 with 2 X on cation sites and 1 anion vacancy, in a cell of 32 formula units, as a (111) film at 0% strain: the element X changes", "Fluorite oxides with 2 Er on cation sites and 1 anion vacancy, in a cell of 32 formula units, as a (111) film at 0% strain: the host changes", "HfO2 with 2 Er on cation sites and 1 anion vacancy, in a cell of 32 formula units, as a (111) film: the strain changes"], "method": "Plane-wave PAW DFT in our DFT code, with static nuclei, in a neutral periodic cell of 32 formula units, Hf30Er2O63. Structures were searched with the learned potential PET-MAD, which also proposed the steps, and relaxed on r²SCAN+rVV10's forces at the k-point (¼, ¼, ¼). Values in r²SCAN, PBEsol and LDA are each relaxed again in that functional, on its own lattice, and HSE06's are single points on the r²SCAN+rVV10 structures. Energies, gaps and charges are taken on four k-points that include Γ, after a search for lower electronic states, which also tries spin in the main method, and in the others if the gap is narrow. A gap is between the last filled and the first empty level there, a defect's included. The smooth cutoff is centred at 570 eV, or 510 eV in HSE06. The film is a bulk cell with no surfaces, whose plane is held at this strain from the same composition's stress-free polar phase (positive is tensile). It can stretch and shear out of that plane. The polar phase's long axis is a, its polar and spacer layers alternate along b, and its polar axis is c. Space groups are those of the pure oxides. Each phase was tested for a plateau by relaxing its atoms further, towards 0.001 eV/Å, and then its cell if they moved, and any fall of over 0.5 meV per formula unit was kept. The cations are in one fixed quasi-random arrangement. The 4f shell of Er is held in the core. Coordinations are Hoppe's effective ones, with their weighted bond lengths. PET-MAD tried each compensating vacancy or guest anion on each site in turn, separately in each stress-free phase. The search for the tetragonal phase leans against forms in which Hf and Zr lose their eighth bond, and of two searches for a sevenfold phase, one that keeps it whole is preferred to one that half collapses. Each rival phase is clamped to the same plane, in the lowest of the orientations that fit it best. The polar phase has the film's named orientation, and is listed again in its own lowest one, which is the fair match for its rivals. Lattices are in the first one's axes. The orientations that are tried follow the pure phase's shape and symmetry, so with dopants or vacancies an untried one can lie lower. The other methods keep the main one's orientations, which needn't be their lowest, as the functionals differ in how far they favour a denser one. A phase that wasn't found may last in an orientation that fits less well. Two cells' levels are lined up by the mean electrostatic potential at their O atoms. There is no vibrational, surface or interface energy.", "known_errors": ["The checks against measurements give mean differences, for r²SCAN+rVV10 unless another method is named. Our marks were set beforehand. A value's is in brackets, and changes between compositions or stresses have to be within 50% of their size, with 80% going the right way.", "The polar phase's lattice constants, against measured ones of HfO2 with Ce, Y or Zr and of ZrO2: 0.6% off on 16 values (mark 1%). This met our marks.", "The HSE06 gap, against a film of Hf0.5Zr0.5O2: 6% too high on 1 value (mark 10%). This met our marks.", "The tetragonal phase's energy over the monoclinic's at 0 K, against the heats of that change in hot HfO2 and ZrO2: 28% too high on 2 values (mark 30%); the change is 98% off. This missed our marks.", "Whether the dopants with which one lab found a high remanent polarisation (Y, La, Sr, Ba, Nd, Sm and Er) favour polar over monoclinic HfO2, at 6.25%, more than those with a low one (Al, Ga, In, Mg, Co and Ni): 42 of 42 pairs go the right way. This met our marks. The order within either group wasn't tested.", "Which way HfO2's phases move with more Y, Sr, Ba, Mg or Ce, against experiment: 5 of 6 go the right way. This met our marks. The wrong one is Mg's.", "Other dopants weren't checked, nor the effects of vacancies or strain.", "VASP's r²SCAN+rVV10 differs by 6% on 23 energies (of 36 meV per formula unit on average).", "In undoped crystals, on 33 energies (of 47 meV per formula unit on average), the differences from the RPA are 6% for r²SCAN+rVV10, 33% for r²SCAN, 13% for PBEsol, 35% for LDA and 50% for HSE06.", "A doped cell's stress-free phases are searched twice, the second time harder. So a lower form may remain.", "Another quasi-random arrangement of the dopants changed 84 energies between phases by 24% on average, and 28 meV per formula unit at most."], "doubts": ["Some of these results are doubtful; see the notes after them."], "energy_over_the_polar_phase_meV_per_formula_unit": {"monoclinic (P2₁/c)": {"r²SCAN+rVV10": 43.1, "r²SCAN": 23.4, "PBEsol": 33.1, "LDA": 53.0, "HSE06": 8.5, "methods_agree_on_the_sign": "yes"}, "antipolar orthorhombic (Pbca)": {"r²SCAN+rVV10": -15.3, "r²SCAN": -12.7, "PBEsol": -10.9, "LDA": -10.4, "HSE06": -10.3, "methods_agree_on_the_sign": "yes"}, "tetragonal (P4₂/nmc)": {"r²SCAN+rVV10": 39.9, "r²SCAN": 42.5, "PBEsol": 36.2, "LDA": 29.0, "HSE06": 36.9, "methods_agree_on_the_sign": "yes"}, "best-oriented polar": {"r²SCAN+rVV10": 0.0, "r²SCAN": 0.0, "PBEsol": 0.0, "LDA": 0.0, "HSE06": 0.0, "methods_agree_on_the_sign": "too close to tell"}}, "lowest_of_these": {"r²SCAN+rVV10": "antipolar", "r²SCAN": "antipolar", "PBEsol": "antipolar", "LDA": "antipolar", "HSE06": "antipolar"}, "changes": {"from": "HfO2 with Er on 6.25% of the cation sites and compensating vacancies on 1.56% of the O sites, stress-free", "the monoclinic (P2₁/c) phase's energy over that of the polar phase in the film's named orientation, in meV per formula unit": {"r²SCAN+rVV10": 78.1, "r²SCAN": 76.6, "PBEsol": 84.7, "LDA": 92.4, "HSE06": 71.4, "methods_agree_on_the_sign": "yes"}, "the antipolar orthorhombic (Pbca) phase's energy over that of the polar phase in the film's named orientation, in meV per formula unit": {"r²SCAN+rVV10": 0.0, "r²SCAN": -0.2, "PBEsol": 0.0, "LDA": 0.2, "HSE06": -0.8, "methods_agree_on_the_sign": "too close to tell"}, "the tetragonal (P4₂/nmc) phase's energy over that of the polar phase in the film's named orientation, in meV per formula unit": {"r²SCAN+rVV10": -1.5, "r²SCAN": -1.1, "PBEsol": -2.2, "LDA": 2.2, "HSE06": -2.8, "methods_agree_on_the_sign": "no", "note": "The other case's record lists a doubt on this."}, "the polar phase's gap, in eV": {"r²SCAN+rVV10": 0.0, "r²SCAN": 0.0, "PBEsol": 0.0, "LDA": 0.0, "HSE06": 0.0, "methods_agree_on_the_sign": "too close to tell"}, "the polar phase's last filled and first empty levels, in eV": {"HSE06": [0.0, 0.01]}}, "phases": {"polar orthorhombic (Pca2₁)": {"search": "PET-MAD relaxed 17 starts, of which 17 kept this phase, and r²SCAN+rVV10 refined 1.", "r²SCAN+rVV10": {"a_b_c_A": [5.239, 5.033, 5.077], "volume_per_cation_site_A3": 33.47, "by_element": {"Er": {"coordination": 6.4, "bond_A": 2.245, "bader_charge_e": 2.2}, "Hf": {"coordination": 6.7, "bond_A": 2.129, "bader_charge_e": 2.73}, "O": {"coordination": 3.4, "bond_A": 2.133, "bader_charge_e": -1.37}}, "mean_anion_shifts_from_fluorite_A": {"tetragonal_along_a": 0.342, "polar_along_c": 0.273, "antipolar_along_c": 0.272}, "mean_stress_in_the_plane_GPa": 0.2, "rms_shift_from_the_pure_phase_A": 0.09}, "r²SCAN": {"a_b_c_A": [5.255, 5.046, 5.093]}, "PBEsol": {"a_b_c_A": [5.235, 5.033, 5.076]}, "LDA": {"a_b_c_A": [5.188, 4.992, 5.031]}, "gap_eV": {"r²SCAN+rVV10": 3.81, "r²SCAN": 3.9, "PBEsol": 3.41, "LDA": 3.37, "HSE06": 4.93}, "lowest_sites_found": [{"what": "anion vacancy", "bonded_sites": ["Er", "Hf", "Hf"], "nearest_dopant_A": 2.0}]}, "monoclinic (P2₁/c)": {"search": "PET-MAD relaxed 18 starts, of which 18 kept this phase, and r²SCAN+rVV10 refined 2.", "r²SCAN+rVV10": {"a_b_c_A": [5.073, 5.174, 5.377], "angles_deg": [85.2, 88.5, 90.3], "volume_per_cation_site_A3": 35.15, "by_element": {"Er": {"coordination": 6.5, "bond_A": 2.273, "bader_charge_e": 2.22}, "Hf": {"coordination": 6.2, "bond_A": 2.114, "bader_charge_e": 2.73}, "O": {"coordination": 3.2, "bond_A": 2.123, "bader_charge_e": -1.37}}, "mean_stress_in_the_plane_GPa": 3.3}, "r²SCAN": {"a_b_c_A": [5.083, 5.19, 5.404], "angles_deg": [85.1, 88.4, 90.4]}, "PBEsol": {"a_b_c_A": [5.073, 5.175, 5.38], "angles_deg": [85.1, 88.4, 90.3]}, "LDA": {"a_b_c_A": [5.033, 5.129, 5.315], "angles_deg": [85.4, 88.5, 90.3]}, "gap_eV": {"r²SCAN+rVV10": 4.39, "r²SCAN": 4.45, "PBEsol": 3.94, "LDA": 3.9, "HSE06": 5.52}, "last_filled_and_first_empty_levels'_shifts_from_the_polar_phase_eV": {"HSE06": [-0.07, 0.51]}, "lowest_sites_found": [{"what": "anion vacancy", "bonded_sites": ["Hf", "Hf", "Hf"], "nearest_dopant_A": 3.6}]}, "antipolar orthorhombic (Pbca)": {"search": "PET-MAD relaxed 19 starts, of which 19 kept this phase, and r²SCAN+rVV10 refined 2.", "r²SCAN+rVV10": {"a_b_c_A": [5.226, 5.036, 5.068], "angles_deg": [90.0, 90.2, 90.2], "volume_per_cation_site_A3": 33.35, "by_element": {"Er": {"coordination": 6.9, "bond_A": 2.276, "bader_charge_e": 2.22}, "Hf": {"coordination": 6.7, "bond_A": 2.128, "bader_charge_e": 2.73}, "O": {"coordination": 3.4, "bond_A": 2.133, "bader_charge_e": -1.37}}, "mean_stress_in_the_plane_GPa": 0.6}, "r²SCAN": {"a_b_c_A": [5.238, 5.051, 5.084], "angles_deg": [90.0, 90.3, 90.2]}, "PBEsol": {"a_b_c_A": [5.223, 5.035, 5.067], "angles_deg": [90.0, 90.2, 90.2]}, "LDA": {"a_b_c_A": [5.179, 4.993, 5.022], "angles_deg": [90.0, 90.2, 90.1]}, "gap_eV": {"r²SCAN+rVV10": 4.38, "r²SCAN": 4.45, "PBEsol": 3.88, "LDA": 3.85, "HSE06": 5.48}, "last_filled_and_first_empty_levels'_shifts_from_the_polar_phase_eV": {"HSE06": [-0.12, 0.43]}, "lowest_sites_found": [{"what": "anion vacancy", "bonded_sites": ["Hf", "Hf", "Hf", "Hf"], "nearest_dopant_A": 4.1}]}, "tetragonal (P4₂/nmc)": {"search": "PET-MAD relaxed 19 starts, of which 19 kept this phase, and r²SCAN+rVV10 refined 4.", "r²SCAN+rVV10": {"a_b_c_A": [5.088, 5.076, 5.158], "angles_deg": [88.5, 90.8, 91.3], "volume_per_cation_site_A3": 33.28, "by_element": {"Er": {"coordination": 7.5, "bond_A": 2.304, "bader_charge_e": 2.23}, "Hf": {"coordination": 6.7, "bond_A": 2.136, "bader_charge_e": 2.73}, "O": {"coordination": 3.4, "bond_A": 2.145, "bader_charge_e": -1.37}}, "mean_stress_in_the_plane_GPa": 0.5, "rms_shift_from_the_pure_phase_A": 0.25, "share_of_Hf_and_Zr_with_eight_bonds_of_those_that_vacancies_allow": 0.53}, "r²SCAN": {"a_b_c_A": [5.1, 5.087, 5.182], "angles_deg": [88.5, 90.7, 91.3]}, "PBEsol": {"a_b_c_A": [5.085, 5.075, 5.154], "angles_deg": [88.6, 90.8, 91.3]}, "LDA": {"a_b_c_A": [5.043, 5.034, 5.098], "angles_deg": [88.7, 90.9, 91.2]}, "gap_eV": {"r²SCAN+rVV10": 4.97, "r²SCAN": 4.99, "PBEsol": 4.4, "LDA": 4.34, "HSE06": 6.15}, "last_filled_and_first_empty_levels'_shifts_from_the_polar_phase_eV": {"HSE06": [-0.08, 1.13]}, "lowest_sites_found": [{"what": "anion vacancy", "bonded_sites": ["Hf", "Hf", "Hf", "Hf"], "nearest_dopant_A": 4.1}]}, "non-polar orthorhombic (Pbcn)": {"search": "PET-MAD relaxed 2 starts, of which 0 kept this phase, and r²SCAN+rVV10 refined 1.", "not_found": "In r²SCAN+rVV10 it relaxed to a structure nearer to the monoclinic phase. It ended 0.20 Å rms from the pure monoclinic phase, with 0 atoms over 0.7 Å from its sites, and 36% of the way to the Pbcn phase. That end lies at +49.8 meV per formula unit from the polar phase."}, "best-oriented polar": {"search": "PET-MAD relaxed 20 starts, of which 20 kept this phase, and r²SCAN+rVV10 refined 2.", "r²SCAN+rVV10": {"a_b_c_A": [5.239, 5.033, 5.077], "volume_per_cation_site_A3": 33.47, "by_element": {"Er": {"coordination": 6.4, "bond_A": 2.245, "bader_charge_e": 2.2}, "Hf": {"coordination": 6.7, "bond_A": 2.129, "bader_charge_e": 2.73}, "O": {"coordination": 3.4, "bond_A": 2.133, "bader_charge_e": -1.37}}, "mean_stress_in_the_plane_GPa": 0.2}, "r²SCAN": {"a_b_c_A": [5.255, 5.046, 5.093]}, "PBEsol": {"a_b_c_A": [5.235, 5.033, 5.076]}, "LDA": {"a_b_c_A": [5.188, 4.992, 5.031]}, "gap_eV": {"r²SCAN+rVV10": 3.81, "r²SCAN": 3.9, "PBEsol": 3.41, "LDA": 3.37, "HSE06": 4.93}, "last_filled_and_first_empty_levels'_shifts_from_the_polar_phase_eV": {"HSE06": [0.0, 0.0]}}}, "r²SCAN+rVV10_structure_of_the_polar_phase": {"cell_A": [[10.478, 0.003, 0.013], [-0.009, 10.066, 0.013], [-0.009, 0.003, 10.154]], "fractional_positions": {"Er": "0.0125 0.0050 0.0023; 0.2333 0.5151 0.2571", "Hf": "0.0158 0.0092 0.4984; 0.9823 0.2440 0.2501; 0.9812 0.2416 0.7503; 0.0162 0.5093 0.0004; 0.0156 0.5093 0.5029; 0.9839 0.7420 0.2496; 0.9825 0.7395 0.7497; 0.2339 0.0127 0.2532; 0.2317 0.0051 0.7458; 0.2598 0.2315 0.9817; 0.2647 0.2405 0.5022; 0.2334 0.5087 0.7499; 0.2660 0.7421 0.9984; 0.2662 0.7445 0.5023; 0.5165 0.0082 0.0026; 0.5175 0.0062 0.5032; 0.5015 0.2357 0.2587; 0.4852 0.2411 0.7512; 0.5141 0.5099 0.9966; 0.5136 0.5122 0.4967; 0.4838 0.7442 0.2489; 0.4839 0.7411 0.7502; 0.7395 0.0072 0.2501; 0.7338 0.0082 0.7517; 0.7660 0.2431 0.0003; 0.7681 0.2421 0.5019; 0.7320 0.5118 0.2493; 0.7318 0.5085 0.7478; 0.7671 0.7383 0.9962; 0.7666 0.7422 0.5001", "O": "0.1425 0.1536 0.1273; 0.1173 0.1490 0.3748; 0.1312 0.1443 0.6224; 0.1214 0.1485 0.8665; 0.0680 0.4061 0.1761; 0.1777 0.4085 0.4444; 0.0636 0.4124 0.6868; 0.1875 0.4116 0.9373; 0.1265 0.6561 0.1218; 0.1150 0.6492 0.3788; 0.1339 0.6445 0.6256; 0.1167 0.6410 0.8731; 0.0691 0.9145 0.1993; 0.1880 0.9169 0.4363; 0.0653 0.9085 0.6783; 0.1889 0.9057 0.9213; 0.3846 0.1387 0.1257; 0.3719 0.1087 0.3749; 0.3847 0.1072 0.6244; 0.3680 0.0986 0.8729; 0.4183 0.3527 0.4066; 0.3156 0.3375 0.6818; 0.4281 0.3410 0.9299; 0.3853 0.6094 0.1228; 0.3720 0.6178 0.3804; 0.3822 0.6038 0.6264; 0.3666 0.6063 0.8738; 0.3209 0.8506 0.1737; 0.4337 0.8453 0.4283; 0.3193 0.8397 0.6787; 0.4380 0.8387 0.9305; 0.6377 0.1434 0.1280; 0.6217 0.1423 0.3803; 0.6346 0.1452 0.6282; 0.6131 0.1443 0.8788; 0.5531 0.4090 0.1754; 0.6746 0.4047 0.4238; 0.5642 0.4079 0.6740; 0.6794 0.4086 0.9264; 0.6322 0.6445 0.1243; 0.6168 0.6459 0.3739; 0.6311 0.6439 0.6227; 0.6176 0.6447 0.8727; 0.5664 0.9155 0.1833; 0.6846 0.9095 0.4301; 0.5663 0.9098 0.6806; 0.6827 0.9117 0.9329; 0.8798 0.1136 0.1311; 0.8677 0.1056 0.3779; 0.8834 0.1050 0.6251; 0.8601 0.1118 0.8719; 0.8124 0.3448 0.1802; 0.9298 0.3427 0.4294; 0.8159 0.3417 0.6778; 0.9344 0.3387 0.9318; 0.8809 0.6047 0.1241; 0.8647 0.6051 0.3737; 0.8811 0.6055 0.6244; 0.8652 0.5974 0.8732; 0.8195 0.8422 0.1745; 0.9329 0.8395 0.4315; 0.8144 0.8394 0.6799; 0.9290 0.8281 0.9236"}}, "notes_on_the_results": {"doubts": ["The cell that is listed as the monoclinic phase is strongly distorted, and lies 33% of the way to the tetragonal phase.", "The cell that is listed as tetragonal is so only on average. It has distorted with the cell's own period, and only 53% of the Hf and Zr that could have eight bonds keep them. An undistorted tetragonal phase would lie higher."]}, "run_times": ["one phase's search with PET-MAD, and its r²SCAN+rVV10 relaxations in our DFT code, 10 runs (95 atoms): 654 to 3,794 s each on 4 vCPUs (AMD EPYC).", "tighter r²SCAN+rVV10 relaxations of the phases in our DFT code, 6 runs (95 atoms): 71 to 138 s each on 8 vCPUs (AMD EPYC 9755, Intel Xeon).", "one phase's r²SCAN+rVV10 relaxations in our DFT code as a clamped film, with starts and steps from PET-MAD, 6 runs (95 atoms): 177 to 577 s each on 8 vCPUs (AMD EPYC, AMD EPYC 9755, Intel Xeon).", "r²SCAN+rVV10 single points in our DFT code, with a search for lower electronic states and Bader charges (95 atoms): 2,950 s on 8 vCPUs (AMD EPYC 9755).", "the phases, bands and saddle relaxed again in r²SCAN, in our DFT code, with steps from PET-MAD (95 atoms): 2,599 s on 8 vCPUs (AMD EPYC 9755).", "tighter r²SCAN relaxations of the phases in our DFT code (95 atoms): 440 s on 8 vCPUs (AMD EPYC 9755).", "r²SCAN single points in our DFT code, with a search for lower electronic states (95 atoms): 1,365 s on 8 vCPUs (AMD EPYC 9755).", "the phases, bands and saddle relaxed again in PBEsol, in our DFT code, with steps from PET-MAD (95 atoms): 2,206 s on 8 vCPUs (AMD EPYC 9755).", "tighter PBEsol relaxations of the phases in our DFT code (95 atoms): 342 s on 8 vCPUs (AMD EPYC 9755).", "PBEsol single points in our DFT code, with a search for lower electronic states (95 atoms): 670 s on 8 vCPUs (AMD EPYC 9755).", "the phases, bands and saddle relaxed again in LDA, in our DFT code, with steps from PET-MAD (95 atoms): 1,900 s on 8 vCPUs (AMD EPYC 9755).", "tighter LDA relaxations of the phases in our DFT code (95 atoms): 277 s on 8 vCPUs (AMD EPYC 9755).", "LDA single points in our DFT code, with a search for lower electronic states (95 atoms): 709 s on 8 vCPUs (AMD EPYC 9755).", "HSE06 single points in our DFT code, with a search for lower electronic states (95 atoms): 79 s on one H100."]}